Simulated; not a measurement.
{"formula": "KSnCl2F", "space_group": "P2_1/m", "property": "effective masses", "method": {"name": "r²SCAN+rVV10 without spin–orbit coupling or phonons, as the bare bands' conductivity masses, averaged over each edge's carriers at 300 K", "program": "The DFT code and BoltzTraP2 26.3.1", "known_error": "In our tests against HSE06 with spin–orbit coupling, r²SCAN's mean masses were 8% off for the electrons of 12 semiconductors and 13% off for the holes of nine, which were mostly too light."}, "notes": ["The layers lie in the ab plane.", "A carrier's mass is the harmonic mean over directions.", "The distance to the next band is the least at one k-point, among the states within 0.1 eV of the edge.", "Spin–orbit coupling on its heavy atoms can change the masses markedly.", "Coordinates of k are in the reciprocal axes of the conventional cell.", "The remaining notes are on the crystal's structure and ground state.", "The gap of a halide in r²SCAN+rVV10 is typically 25 to 35% too narrow, by our tests."], "values": {"electron_mass_mₑ": 0.74, "electron_masses_by_direction_mₑ": {"along b": 0.38, "at 12° from c": 1.1, "at 12° from the normal to the bc plane": 2.2}, "electron_mass_within_layers_mₑ": 0.62, "electron_density_of_states_mass_mₑ": 0.9, "effective_density_of_conduction_states_at_300_K_per_cm3": 2.2e+19, "conduction_bottom_at": "zone-boundary point k = (0.5, 0, −0.5)", "distance_to_the_next_conduction_band_eV": 0.55, "hole_mass_mₑ": 2.1, "hole_masses_by_direction_mₑ": {"along b": 1.0, "at 6° from [10−1]": 3.5, "at 10° from [101]": 6.1}, "hole_mass_within_layers_mₑ": 1.6, "hole_density_of_states_mass_mₑ": 4.2, "effective_density_of_valence_states_at_300_K_per_cm3": 2.1e+20, "valence_top_at": "near k = (0.52, 0.21, −0.47)", "distance_to_the_next_valence_band_eV": 0.35}, "structure": {"cell": {"a": 7.565, "b": 4.087, "c": 8.15, "beta": 107.07}, "sites": [["K", "2e", 0.1691, 0.25, 0.3736], ["Sn", "2e", 0.6425, 0.25, 0.1691], ["Cl", "2e", 0.1233, 0.25, 0.8745], ["Cl", "2e", 0.5326, 0.25, 0.6935], ["F", "2e", 0.8231, 0.25, 0.4114]], "relaxed_in": "r²SCAN+rVV10", "starting_structure": "a calculated one from the Alexandria database"}, "ground_state": {"method": "r²SCAN+rVV10", "program": "dft", "energy_above_hull_meV_per_atom": 0, "magnetic_order": "none"}, "run_times": {"this_property": ["r²SCAN+rVV10 single point with band energies, 6 runs (10 atoms, 36 k-points): from 6 s (bands at 320 k-points) to 14 s (bands at 287 k-points) on 16 vCPUs, summing to 56 s.", "r²SCAN+rVV10 single point with band energies (10 atoms, 36 k-points, bands at 1 k-point): 8 s on 4 vCPUs (Intel Xeon).", "BoltzTraP2, band interpolation and Boltzmann transport (10 atoms, 4 bands, 665 irreducible k-points): 33 s on 4 vCPUs (AMD EPYC).", "Together these used 18 vCPU-minutes."]}}